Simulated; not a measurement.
{"series": "Core levels after adsorption of pyridine on the close-packed faces of bare metals", "what_changes": "the metal", "about": "These values are gathered from the members' own records, and the series may have further members that aren't given here. A pair of members is compared in the methods that have both. The methods disagree on it if two put it in opposite orders, each by more than any stated margin, and it's otherwise too close to tell if one is within that margin. Signs are counted likewise. A percentage is null where the mean size is within the margin. Agreement between methods doesn't show that they're right.", "quantities": [{"quantity": "N 1s binding energy from the Fermi level, in eV", "methods_and_checks": ["Plane-wave PAW DFT in VASP 6.6.1, as the difference of total energies with and without a core hole, corrected on a surface for the hole's periodic images. Each functional takes the same structure, which r²SCAN+rVV10 in our DFT code relaxed, mostly from a learned potential's proposal. Each element's binding energies are tied to one measured line, so the functionals' agreement on their size shows little, and it's their changes between members that test them. The runs have a frozen core, and on our test molecules r²SCAN's 2p shifts of Al, Si, P and S were on average 6 to 7% larger than all-electron PySCF's, by up to 0.6 eV, and some metals' were off by as large a share or more. A small shift whose initial- and final-state parts nearly cancel can be off by a larger one. A member with unlike atoms of an element gives the sort that its note names. Unless the quantity names an element, that atom can be of another element from one member to the next, as the one that binds comes first. Outside metals each face has its own zero, its vacuum level, so a change of binding energy between faces includes that of their potentials, and spectra wouldn't show it as it stands. Members can differ in their site and coverage, and their own records have the known errors."], "members": [{"member": "bare Al(111)", "note": "1s of N in pyridine, bonded to 2 C, and to Al of the surface; its sort is unchecked against measurements", "r²SCAN": 399.4, "RPBE": 399.28, "PBEsol": 399.45}, {"member": "bare Cu(111)", "note": "1s of N in pyridine, bonded to 2 C, and to Cu of the surface; its sort is unchecked against measurements", "r²SCAN": 399.21, "RPBE": 399.11, "PBEsol": 399.27}, {"member": "bare Mo(110)", "note": "1s of N in pyridine, bonded to 2 C, and to Mo of the surface; its sort is unchecked against measurements", "r²SCAN": 398.03, "RPBE": 398.04, "PBEsol": 398.18}, {"member": "bare Ru(0001)", "note": "1s of N in pyridine, bonded to 2 C, and to Ru of the surface; its sort is unchecked against measurements", "r²SCAN": 398.11, "RPBE": 398.11, "PBEsol": 398.25}, {"member": "bare Rh(111)", "note": "1s of N in pyridine, bonded to 2 C, and to Rh of the surface; its sort is unchecked against measurements", "r²SCAN": 397.74, "RPBE": 397.78, "PBEsol": 397.91}, {"member": "bare Pd(111)", "note": "1s of N in pyridine, bonded to 2 C, and to Pd of the surface; its sort is unchecked against measurements", "r²SCAN": 397.87, "RPBE": 397.86, "PBEsol": 397.97}, {"member": "bare Ta(110)", "note": "1s of N in pyridine, bonded to 2 C, and to 2 Ta of the surface; its sort is unchecked against measurements", "r²SCAN": 398.6, "RPBE": 398.65, "PBEsol": 398.82}, {"member": "bare W(110)", "note": "1s of N in pyridine, bonded to 2 C, and to W of the surface; its sort is unchecked against measurements", "r²SCAN": 398.0, "RPBE": 398.03, "PBEsol": 398.19}, {"member": "bare Ir(111)", "note": "1s of N in pyridine, bonded to 2 C, and to Ir of the surface; its sort is unchecked against measurements", "r²SCAN": 397.71, "RPBE": 397.77, "PBEsol": 397.91}, {"member": "bare Pt(111)", "note": "1s of N in pyridine, bonded to 2 C, and to Pt of the surface; its sort is unchecked against measurements", "r²SCAN": 397.88, "RPBE": 397.91, "PBEsol": 398.03}], "agreement": {"margin": 0.1, "all methods": {"on_each_member's_sign": {"agree": 10, "disagree": 0}, "on_each_pair's_order": {"agree": 38, "disagree": 0, "too_close_to_tell": 7}}, "RPBE against r²SCAN": {"on_each_member's_sign": {"agree": 10, "disagree": 0}, "on_each_pair's_order": {"agree": 38, "disagree": 0, "too_close_to_tell": 7}, "mean_difference": -0.001, "mean_absolute_difference_as_percent_of_the_mean_size": 0.0, "mean_absolute_difference_in_changes_between_members_as_percent_of_their_mean_size": 10.1}, "PBEsol against r²SCAN": {"on_each_member's_sign": {"agree": 10, "disagree": 0}, "on_each_pair's_order": {"agree": 38, "disagree": 0, "too_close_to_tell": 7}, "mean_difference": 0.143, "mean_absolute_difference_as_percent_of_the_mean_size": 0.0, "mean_absolute_difference_in_changes_between_members_as_percent_of_their_mean_size": 10.2}}}, {"quantity": "shift from free pyridine's N bonded to 2 C, in eV", "methods_and_checks": ["Plane-wave PAW DFT in VASP 6.6.1, as the difference of total energies with and without a core hole, corrected on a surface for the hole's periodic images. Each functional takes the same structure, which r²SCAN+rVV10 in our DFT code relaxed, mostly from a learned potential's proposal. Each element's binding energies are tied to one measured line, so the functionals' agreement on their size shows little, and it's their changes between members that test them. The runs have a frozen core, and on our test molecules r²SCAN's 2p shifts of Al, Si, P and S were on average 6 to 7% larger than all-electron PySCF's, by up to 0.6 eV, and some metals' were off by as large a share or more. A small shift whose initial- and final-state parts nearly cancel can be off by a larger one. A member with unlike atoms of an element gives the sort that its note names. Unless the quantity names an element, that atom can be of another element from one member to the next, as the one that binds comes first. Outside metals each face has its own zero, its vacuum level, so a change of binding energy between faces includes that of their potentials, and spectra wouldn't show it as it stands. Members can differ in their site and coverage, and their own records have the known errors."], "members": [{"member": "bare Al(111)", "note": "1s of N in pyridine, bonded to 2 C, and to Al of the surface; counted from free pyridine's N bonded to 2 C; its sort is unchecked against measurements", "r²SCAN": -1.11, "RPBE": -1.24, "PBEsol": -1.13}, {"member": "bare Cu(111)", "note": "1s of N in pyridine, bonded to 2 C, and to Cu of the surface; counted from free pyridine's N bonded to 2 C; its sort is unchecked against measurements", "r²SCAN": -0.52, "RPBE": -0.77, "PBEsol": -0.49}, {"member": "bare Mo(110)", "note": "1s of N in pyridine, bonded to 2 C, and to Mo of the surface; counted from free pyridine's N bonded to 2 C; its sort is unchecked against measurements", "r²SCAN": -1.92, "RPBE": -2.0, "PBEsol": -1.76}, {"member": "bare Ru(0001)", "note": "1s of N in pyridine, bonded to 2 C, and to Ru of the surface; counted from free pyridine's N bonded to 2 C; its sort is unchecked against measurements", "r²SCAN": -1.42, "RPBE": -1.5, "PBEsol": -1.26}, {"member": "bare Rh(111)", "note": "1s of N in pyridine, bonded to 2 C, and to Rh of the surface; counted from free pyridine's N bonded to 2 C; its sort is unchecked against measurements", "r²SCAN": -1.7, "RPBE": -1.74, "PBEsol": -1.49}, {"member": "bare Pd(111)", "note": "1s of N in pyridine, bonded to 2 C, and to Pd of the surface; counted from free pyridine's N bonded to 2 C; its sort is unchecked against measurements", "r²SCAN": -1.44, "RPBE": -1.55, "PBEsol": -1.32}, {"member": "bare Ta(110)", "note": "1s of N in pyridine, bonded to 2 C, and to 2 Ta of the surface; counted from free pyridine's N bonded to 2 C; its sort is unchecked against measurements", "r²SCAN": -1.09, "RPBE": -1.17, "PBEsol": -0.98}, {"member": "bare W(110)", "note": "1s of N in pyridine, bonded to 2 C, and to W of the surface; counted from free pyridine's N bonded to 2 C; its sort is unchecked against measurements", "r²SCAN": -1.67, "RPBE": -1.77, "PBEsol": -1.58}, {"member": "bare Ir(111)", "note": "1s of N in pyridine, bonded to 2 C, and to Ir of the surface; counted from free pyridine's N bonded to 2 C; its sort is unchecked against measurements", "r²SCAN": -1.31, "RPBE": -1.36, "PBEsol": -1.13}, {"member": "bare Pt(111)", "note": "1s of N in pyridine, bonded to 2 C, and to Pt of the surface; counted from free pyridine's N bonded to 2 C; its sort is unchecked against measurements", "r²SCAN": -0.91, "RPBE": -1.04, "PBEsol": -0.81}], "agreement": {"margin": 0.1, "all methods": {"on_each_member's_sign": {"agree": 10, "disagree": 0}, "on_each_pair's_order": {"agree": 41, "disagree": 0, "too_close_to_tell": 4}}, "RPBE against r²SCAN": {"on_each_member's_sign": {"agree": 10, "disagree": 0}, "on_each_pair's_order": {"agree": 42, "disagree": 0, "too_close_to_tell": 3}, "mean_difference": -0.105, "mean_absolute_difference_as_percent_of_the_mean_size": 8.0, "mean_absolute_difference_in_changes_between_members_as_percent_of_their_mean_size": 12.7}, "PBEsol against r²SCAN": {"on_each_member's_sign": {"agree": 10, "disagree": 0}, "on_each_pair's_order": {"agree": 41, "disagree": 0, "too_close_to_tell": 4}, "mean_difference": 0.114, "mean_absolute_difference_as_percent_of_the_mean_size": 9.0, "mean_absolute_difference_in_changes_between_members_as_percent_of_their_mean_size": 16.5}}}, {"quantity": "C 1s binding energy from the Fermi level, in eV", "methods_and_checks": ["Plane-wave PAW DFT in VASP 6.6.1, as the difference of total energies with and without a core hole, corrected on a surface for the hole's periodic images. Each functional takes the same structure, which r²SCAN+rVV10 in our DFT code relaxed, mostly from a learned potential's proposal. Each element's binding energies are tied to one measured line, so the functionals' agreement on their size shows little, and it's their changes between members that test them. The runs have a frozen core, and on our test molecules r²SCAN's 2p shifts of Al, Si, P and S were on average 6 to 7% larger than all-electron PySCF's, by up to 0.6 eV, and some metals' were off by as large a share or more. A small shift whose initial- and final-state parts nearly cancel can be off by a larger one. A member with unlike atoms of an element gives the sort that its note names. Unless the quantity names an element, that atom can be of another element from one member to the next, as the one that binds comes first. Outside metals each face has its own zero, its vacuum level, so a change of binding energy between faces includes that of their potentials, and spectra wouldn't show it as it stands. Members can differ in their site and coverage, and their own records have the known errors."], "members": [{"member": "bare Al(111)", "note": "1s of C in pyridine, bonded to H, N and C; its sort is unchecked against measurements", "r²SCAN": 285.38, "RPBE": 285.24, "PBEsol": 285.36}, {"member": "bare Cu(111)", "note": "1s of C in pyridine, bonded to H, N and C; its sort is unchecked against measurements", "r²SCAN": 285.33, "RPBE": 285.21, "PBEsol": 285.3}, {"member": "bare Mo(110)", "note": "1s of C in pyridine, bonded to H, N and C, and to 2 Mo of the surface; its sort is unchecked against measurements", "r²SCAN": 285.12, "RPBE": 285.13, "PBEsol": 285.24}, {"member": "bare Ru(0001)", "note": "1s of C in pyridine, bonded to H, N and C, and to Ru of the surface; its sort is unchecked against measurements", "r²SCAN": 285.1, "RPBE": 285.06, "PBEsol": 285.16}, {"member": "bare Rh(111)", "note": "1s of C in pyridine, bonded to H, N and C, and to Rh of the surface; its sort is unchecked against measurements", "r²SCAN": 284.81, "RPBE": 284.8, "PBEsol": 284.88}, {"member": "bare Pd(111)", "note": "1s of C in pyridine, bonded to H, N and C, and to Pd of the surface; its sort is unchecked against measurements", "r²SCAN": 284.84, "RPBE": 284.8, "PBEsol": 284.87}, {"member": "bare Ta(110)", "note": "1s of C in pyridine, bonded to H, N and C, and to Ta of the surface; the mean of 1 at 284.63 and 1 at 285.18 in r²SCAN; its sort is unchecked against measurements", "r²SCAN": 284.9, "RPBE": 284.92, "PBEsol": 285.04}, {"member": "bare W(110)", "note": "1s of C in pyridine, bonded to H, N and C, and to 2 W of the surface; its sort is unchecked against measurements", "r²SCAN": 285.22, "RPBE": 285.24, "PBEsol": 285.35}, {"member": "bare Ir(111)", "note": "1s of C in pyridine, bonded to H and 2 C, and to Ir of the surface; its sort is unchecked against measurements", "r²SCAN": 284.22, "RPBE": 284.26, "PBEsol": 284.35}, {"member": "bare Pt(111)", "note": "1s of C in pyridine, bonded to H, N and C, and to Pt of the surface; its sort is unchecked against measurements", "r²SCAN": 284.94, "RPBE": 284.91, "PBEsol": 284.99}]}, {"quantity": "shift from free pyridine's C bonded to H, N and C, in eV", "methods_and_checks": ["Plane-wave PAW DFT in VASP 6.6.1, as the difference of total energies with and without a core hole, corrected on a surface for the hole's periodic images. Each functional takes the same structure, which r²SCAN+rVV10 in our DFT code relaxed, mostly from a learned potential's proposal. Each element's binding energies are tied to one measured line, so the functionals' agreement on their size shows little, and it's their changes between members that test them. The runs have a frozen core, and on our test molecules r²SCAN's 2p shifts of Al, Si, P and S were on average 6 to 7% larger than all-electron PySCF's, by up to 0.6 eV, and some metals' were off by as large a share or more. A small shift whose initial- and final-state parts nearly cancel can be off by a larger one. A member with unlike atoms of an element gives the sort that its note names. Unless the quantity names an element, that atom can be of another element from one member to the next, as the one that binds comes first. Outside metals each face has its own zero, its vacuum level, so a change of binding energy between faces includes that of their potentials, and spectra wouldn't show it as it stands. Members can differ in their site and coverage, and their own records have the known errors."], "members": [{"member": "bare Al(111)", "note": "1s of C in pyridine, bonded to H, N and C; counted from free pyridine's C bonded to H, N and C; its sort is unchecked against measurements", "r²SCAN": -1.89, "RPBE": -2.0, "PBEsol": -1.94}, {"member": "bare Cu(111)", "note": "1s of C in pyridine, bonded to H, N and C; counted from free pyridine's C bonded to H, N and C; its sort is unchecked against measurements", "r²SCAN": -1.15, "RPBE": -1.4, "PBEsol": -1.18}, {"member": "bare Mo(110)", "note": "1s of C in pyridine, bonded to H, N and C, and to 2 Mo of the surface; counted from free pyridine's C bonded to H, N and C; its sort is unchecked against measurements", "r²SCAN": -1.59, "RPBE": -1.64, "PBEsol": -1.41}, {"member": "bare Ru(0001)", "note": "1s of C in pyridine, bonded to H, N and C, and to Ru of the surface; counted from free pyridine's C bonded to H, N and C; its sort is unchecked against measurements", "r²SCAN": -1.19, "RPBE": -1.29, "PBEsol": -1.06}, {"member": "bare Rh(111)", "note": "1s of C in pyridine, bonded to H, N and C, and to Rh of the surface; counted from free pyridine's C bonded to H, N and C; its sort is unchecked against measurements", "r²SCAN": -1.39, "RPBE": -1.44, "PBEsol": -1.22}, {"member": "bare Pd(111)", "note": "1s of C in pyridine, bonded to H, N and C, and to Pd of the surface; counted from free pyridine's C bonded to H, N and C; its sort is unchecked against measurements", "r²SCAN": -1.22, "RPBE": -1.33, "PBEsol": -1.13}, {"member": "bare Ta(110)", "note": "1s of C in pyridine, bonded to H, N and C, and to Ta of the surface; the mean of 1 at -1.82 and 1 at -1.27 in r²SCAN; counted from free pyridine's C bonded to H, N and C; its sort is unchecked against measurements", "r²SCAN": -1.54, "RPBE": -1.63, "PBEsol": -1.47}, {"member": "bare W(110)", "note": "1s of C in pyridine, bonded to H, N and C, and to 2 W of the surface; counted from free pyridine's C bonded to H, N and C; its sort is unchecked against measurements", "r²SCAN": -1.2, "RPBE": -1.29, "PBEsol": -1.13}, {"member": "bare Ir(111)", "note": "1s of C in pyridine, bonded to H, N and C, and to Ir of the surface; counted from free pyridine's C bonded to H, N and C; its sort is unchecked against measurements", "r²SCAN": -0.93, "RPBE": -1.0, "PBEsol": -0.81}, {"member": "bare Pt(111)", "note": "1s of C in pyridine, bonded to H, N and C, and to Pt of the surface; counted from free pyridine's C bonded to H, N and C; its sort is unchecked against measurements", "r²SCAN": -0.62, "RPBE": -0.77, "PBEsol": -0.57}], "agreement": {"margin": 0.1, "all methods": {"on_each_member's_sign": {"agree": 10, "disagree": 0}, "on_each_pair's_order": {"agree": 35, "disagree": 0, "too_close_to_tell": 10}}, "RPBE against r²SCAN": {"on_each_member's_sign": {"agree": 10, "disagree": 0}, "on_each_pair's_order": {"agree": 37, "disagree": 0, "too_close_to_tell": 8}, "mean_difference": -0.107, "mean_absolute_difference_as_percent_of_the_mean_size": 8.4, "mean_absolute_difference_in_changes_between_members_as_percent_of_their_mean_size": 14.9}, "PBEsol against r²SCAN": {"on_each_member's_sign": {"agree": 10, "disagree": 0}, "on_each_pair's_order": {"agree": 35, "disagree": 0, "too_close_to_tell": 10}, "mean_difference": 0.08, "mean_absolute_difference_as_percent_of_the_mean_size": 7.5, "mean_absolute_difference_in_changes_between_members_as_percent_of_their_mean_size": 21.7}}}, {"quantity": "shift from free pyridine's C bonded to H and 2 C, in eV", "methods_and_checks": ["Plane-wave PAW DFT in VASP 6.6.1, as the difference of total energies with and without a core hole, corrected on a surface for the hole's periodic images. Each functional takes the same structure, which r²SCAN+rVV10 in our DFT code relaxed, mostly from a learned potential's proposal. Each element's binding energies are tied to one measured line, so the functionals' agreement on their size shows little, and it's their changes between members that test them. The runs have a frozen core, and on our test molecules r²SCAN's 2p shifts of Al, Si, P and S were on average 6 to 7% larger than all-electron PySCF's, by up to 0.6 eV, and some metals' were off by as large a share or more. A small shift whose initial- and final-state parts nearly cancel can be off by a larger one. A member with unlike atoms of an element gives the sort that its note names. Unless the quantity names an element, that atom can be of another element from one member to the next, as the one that binds comes first. Outside metals each face has its own zero, its vacuum level, so a change of binding energy between faces includes that of their potentials, and spectra wouldn't show it as it stands. Members can differ in their site and coverage, and their own records have the known errors."], "members": [{"member": "bare Al(111)", "note": "1s of C in pyridine, bonded to H and 2 C; counted from free pyridine's C bonded to H and 2 C (the one at 290.70 eV in r²SCAN, 1.39 and 1.39 Å from its heavy neighbours); its own record has a doubt; its sort is unchecked against measurements. Of its like atoms that share a line, only the one with the hole gives the shift. They differ in the gas, so a step to another member can include a change of atom.", "r²SCAN": -1.53, "RPBE": -1.67, "PBEsol": -1.63}, {"member": "bare Cu(111)", "note": "1s of C in pyridine, bonded to H and 2 C; counted from free pyridine's C bonded to H and 2 C (the one at 290.70 eV in r²SCAN, 1.39 and 1.39 Å from its heavy neighbours); its own record has a doubt; its sort is unchecked against measurements. Of its like atoms that share a line, only the one with the hole gives the shift. They differ in the gas, so a step to another member can include a change of atom.", "r²SCAN": -0.8, "RPBE": -1.05, "PBEsol": -0.86}, {"member": "bare Mo(110)", "note": "1s of C in pyridine, bonded to H and 2 C, and to Mo of the surface; the mean of 2 at -2.09 and 1 at -1.83 in r²SCAN; counted from free pyridine's C bonded to H and 2 C (the mean of 2 such atoms, at 290.70 eV in r²SCAN) and free pyridine's C bonded to H and 2 C (the one at 291.01 eV in r²SCAN, 1.39 and 1.39 Å from its heavy neighbours); its sort is unchecked against measurements", "r²SCAN": -2.0, "RPBE": -2.09, "PBEsol": -1.88}, {"member": "bare Ru(0001)", "note": "1s of C in pyridine, bonded to H and 2 C, and to Ru of the surface; counted from free pyridine's C bonded to H and 2 C (the mean of 2 such atoms, at 290.70 eV in r²SCAN); its sort is unchecked against measurements", "r²SCAN": -1.41, "RPBE": -1.51, "PBEsol": -1.31}, {"member": "bare Rh(111)", "note": "1s of C in pyridine, bonded to H and 2 C, and to Rh of the surface; counted from free pyridine's C bonded to H and 2 C (the one at 290.70 eV in r²SCAN, 1.39 and 1.39 Å from its heavy neighbours); its sort is unchecked against measurements. Of its like atoms that share a line, only the one with the hole gives the shift. They differ in the gas, so a step to another member can include a change of atom.", "r²SCAN": -1.4, "RPBE": -1.47, "PBEsol": -1.26}, {"member": "bare Pd(111)", "note": "1s of C in pyridine, bonded to H and 2 C, and to Pd of the surface; counted from free pyridine's C bonded to H and 2 C (the one at 291.01 eV in r²SCAN, 1.39 and 1.39 Å from its heavy neighbours); its sort is unchecked against measurements. Of its like atoms that share a line, only the one with the hole gives the shift. They differ in the gas, so a step to another member can include a change of atom.", "r²SCAN": -1.52, "RPBE": -1.6, "PBEsol": -1.4}, {"member": "bare Ta(110)", "note": "1s of C in pyridine, bonded to H and 2 C, and to 2 Ta of the surface; the mean of 1 at -1.67 and 1 at -1.60 in r²SCAN; counted from free pyridine's C bonded to H and 2 C (the one at 290.70 eV in r²SCAN, 1.39 and 1.39 Å from its heavy neighbours) and free pyridine's C bonded to H and 2 C (the one at 291.01 eV in r²SCAN, 1.39 and 1.39 Å from its heavy neighbours); its sort is unchecked against measurements", "r²SCAN": -1.64, "RPBE": -1.72, "PBEsol": -1.56}, {"member": "bare W(110)", "note": "1s of C in pyridine, bonded to H and 2 C, and to W of the surface; the mean of 2 at -1.84 and 1 at -1.55 in r²SCAN; counted from free pyridine's C bonded to H and 2 C (the mean of 2 such atoms, at 290.70 eV in r²SCAN) and free pyridine's C bonded to H and 2 C (the one at 291.01 eV in r²SCAN, 1.39 and 1.39 Å from its heavy neighbours); its sort is unchecked against measurements", "r²SCAN": -1.74, "RPBE": -1.85, "PBEsol": -1.7}, {"member": "bare Ir(111)", "note": "1s of C in pyridine, bonded to H and 2 C, and to Ir of the surface; counted from free pyridine's C bonded to H and 2 C (the one at 290.70 eV in r²SCAN, 1.39 and 1.39 Å from its heavy neighbours); its sort is unchecked against measurements. Of its like atoms that share a line, only the one with the hole gives the shift. They differ in the gas, so a step to another member can include a change of atom.", "r²SCAN": -0.92, "RPBE": -1.0, "PBEsol": -0.81}, {"member": "bare Pt(111)", "note": "1s of C in pyridine, bonded to H and 2 C, and to Pt of the surface; counted from free pyridine's C bonded to H and 2 C (the one at 290.70 eV in r²SCAN, 1.39 and 1.39 Å from its heavy neighbours); its sort is unchecked against measurements. Of its like atoms that share a line, only the one with the hole gives the shift. They differ in the gas, so a step to another member can include a change of atom.", "r²SCAN": -0.58, "RPBE": -0.74, "PBEsol": -0.55}], "agreement": {"margin": 0.1, "all methods": {"on_each_member's_sign": {"agree": 10, "disagree": 0}, "on_each_pair's_order": {"agree": 38, "disagree": 0, "too_close_to_tell": 7}}, "RPBE against r²SCAN": {"on_each_member's_sign": {"agree": 10, "disagree": 0}, "on_each_pair's_order": {"agree": 39, "disagree": 0, "too_close_to_tell": 6}, "mean_difference": -0.116, "mean_absolute_difference_as_percent_of_the_mean_size": 8.6, "mean_absolute_difference_in_changes_between_members_as_percent_of_their_mean_size": 11.0}, "PBEsol against r²SCAN": {"on_each_member's_sign": {"agree": 10, "disagree": 0}, "on_each_pair's_order": {"agree": 38, "disagree": 0, "too_close_to_tell": 7}, "mean_difference": 0.058, "mean_absolute_difference_as_percent_of_the_mean_size": 6.6, "mean_absolute_difference_in_changes_between_members_as_percent_of_their_mean_size": 17.5}}}, {"quantity": "shift from the substrate's own line, of a surface atom that the species has changed, in eV", "methods_and_checks": ["Plane-wave PAW DFT in VASP 6.6.1, as the difference of total energies with and without a core hole, corrected on a surface for the hole's periodic images. Each functional takes the same structure, which r²SCAN+rVV10 in our DFT code relaxed, mostly from a learned potential's proposal. Each element's binding energies are tied to one measured line, so the functionals' agreement on their size shows little, and it's their changes between members that test them. The runs have a frozen core, and on our test molecules r²SCAN's 2p shifts of Al, Si, P and S were on average 6 to 7% larger than all-electron PySCF's, by up to 0.6 eV, and some metals' were off by as large a share or more. A small shift whose initial- and final-state parts nearly cancel can be off by a larger one. A member with unlike atoms of an element gives the sort that its note names. Unless the quantity names an element, that atom can be of another element from one member to the next, as the one that binds comes first. Outside metals each face has its own zero, its vacuum level, so a change of binding energy between faces includes that of their potentials, and spectra wouldn't show it as it stands. Members can differ in their site and coverage, and their own records have the known errors."], "members": [{"member": "bare Al(111)", "note": "2p3/2 of surface Al bonded to 6 Al, and to N of the species; its sort is unchecked against measurements", "r²SCAN": 0.44, "RPBE": 0.45, "PBEsol": 0.44}, {"member": "bare Cu(111)", "note": "2p3/2 of surface Cu bonded to 9 Cu, and to N of the species; its sort is unchecked against measurements", "r²SCAN": -0.28, "RPBE": -0.27, "PBEsol": -0.26}, {"member": "bare Mo(110)", "note": "3d5/2 of surface Mo bonded to 10 Mo, and to N of the species; its sort is unchecked against measurements", "r²SCAN": 0.07, "RPBE": 0.04, "PBEsol": 0.04}, {"member": "bare Ru(0001)", "note": "3d5/2 of surface Ru bonded to 9 Ru, and to N of the species; its sort is unchecked against measurements", "r²SCAN": -0.15, "RPBE": -0.13, "PBEsol": -0.11}, {"member": "bare Rh(111)", "note": "3d5/2 of surface Rh bonded to 9 Rh, and to N of the species; its sort is unchecked against measurements", "r²SCAN": -0.23, "RPBE": -0.24, "PBEsol": -0.24}, {"member": "bare Pd(111)", "note": "3d5/2 of surface Pd bonded to 9 Pd, and to N of the species; its sort is unchecked against measurements", "r²SCAN": 0.18, "RPBE": 0.14, "PBEsol": 0.13}, {"member": "bare Ta(110)", "note": "4f7/2 of surface Ta bonded to 10 Ta, and to N of the species; its sort is unchecked against measurements", "r²SCAN": 0.76, "RPBE": 0.7, "PBEsol": 0.69}, {"member": "bare W(110)", "note": "4f7/2 of surface W bonded to 10 W, and to N of the species; its sort is unchecked against measurements", "r²SCAN": 0.06, "RPBE": 0.05, "PBEsol": 0.06}, {"member": "bare Ir(111)", "note": "4f7/2 of surface Ir bonded to 9 Ir, and to N of the species; its sort is unchecked against measurements", "r²SCAN": -0.31, "RPBE": -0.3, "PBEsol": -0.28}, {"member": "bare Pt(111)", "note": "4f7/2 of surface Pt bonded to 9 Pt, and to N of the species; its sort is unchecked against measurements", "r²SCAN": 0.13, "RPBE": 0.08, "PBEsol": 0.08}], "agreement": {"margin": 0.1, "all methods": {"on_each_member's_sign": {"agree": 7, "disagree": 0, "too_close_to_tell": 3}, "on_each_pair's_order": {"agree": 35, "disagree": 0, "too_close_to_tell": 10}}, "RPBE against r²SCAN": {"on_each_member's_sign": {"agree": 7, "disagree": 0, "too_close_to_tell": 3}, "on_each_pair's_order": {"agree": 35, "disagree": 0, "too_close_to_tell": 10}, "mean_difference": -0.015, "mean_absolute_difference_as_percent_of_the_mean_size": 9.6, "mean_absolute_difference_in_changes_between_members_as_percent_of_their_mean_size": 8.6}, "PBEsol against r²SCAN": {"on_each_member's_sign": {"agree": 7, "disagree": 0, "too_close_to_tell": 3}, "on_each_pair's_order": {"agree": 35, "disagree": 0, "too_close_to_tell": 10}, "mean_difference": -0.012, "mean_absolute_difference_as_percent_of_the_mean_size": 11.5, "mean_absolute_difference_in_changes_between_members_as_percent_of_their_mean_size": 11.4}}}]}